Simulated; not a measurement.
{"formula": "Y2Rh4SnGe3", "space_group": "P-4m2", "property": "electric field gradients and quadrupole couplings", "method": {"name": "r²SCAN", "program": "dft", "known_error": "In our tests on 74 crystals, 83 quadrupole couplings of various elements lay typically 10% from the measured ones, and within 25% four times in five, though small ones can be far off."}, "notes": ["The gradients are for atoms at rest. Vzz is the tensor's principal value of largest size. A coupling is the size of eQVzz/h, for the isotope's tabulated quadrupole moment Q (Stone, IAEA, INDC(NDS)-0833, 2021). A site's number counts its element's sites in the structure's order.", "Spin–orbit coupling is left out, which can move the gradients at and beside Sn. In our tests it moved some heavy elements' by next to nothing, and Bi's in Bi₂Se₃ by over half."], "caution": "Some of these results are doubtful; see the notes after them.", "values": {"sites": {"Y": {"Vzz_1e21_V_per_m2": 3.38, "asymmetry": 0.24}, "Rh1": {"Vzz_1e21_V_per_m2": 2.23, "asymmetry": 0.0}, "Rh2": {"Vzz_1e21_V_per_m2": 2.47, "asymmetry": 0.0}, "Rh3": {"Vzz_1e21_V_per_m2": -2.51, "asymmetry": 0.49}, "Sn": {"Vzz_1e21_V_per_m2": -13.0, "asymmetry": 0.0}, "Ge1": {"Vzz_1e21_V_per_m2": -5.38, "asymmetry": 0.0, "Vzz_axis": "along c", "isotope": "73Ge", "quadrupole_coupling_size_MHz": 25.5, "highest_NQR_line_MHz": 4.25}, "Ge2": {"Vzz_1e21_V_per_m2": -5.59, "asymmetry": 0.05, "Vzz_axis": "along c (towards a neighbouring Rh)", "isotope": "73Ge", "quadrupole_coupling_size_MHz": 26.5, "highest_NQR_line_MHz": 4.41}}}, "structure": {"cell": {"a": 4.178, "c": 10.45}, "sites": [["Y", "2g", 0, 0.5, 0.2436], ["Rh", "1a", 0, 0, 0], ["Rh", "1b", 0.5, 0.5, 0], ["Rh", "2g", 0, 0.5, 0.6453], ["Sn", "1c", 0.5, 0.5, 0.5], ["Ge", "1d", 0, 0, 0.5], ["Ge", "2g", 0, 0.5, 0.8742]], "relaxed_in": "r²SCAN", "starting_structure": "a calculated one from the Alexandria database"}, "ground_state": {"method": "r²SCAN", "program": "dft", "energy_above_hull_meV_per_atom": 55, "magnetic_order": "none"}, "notes_on_the_results": {"notes": ["By Löwdin's projections, Ge1's p orbital along the axis of Vzz holds 1.07 electrons, and the two across it 0.91 each on average; Ge2's p orbital along the axis of Vzz holds 1.01 electrons, and the two across it 0.98 each on average. These counts move charge from anions to cations, so they compare only between sites with like neighbours, and to about 0.03 electron. In our tests an imbalance of under 0.2 electron followed the gradient poorly.", "At Y, Rh1, Rh2, Rh3 and Sn, a coarser mesh of k-points may change the gradient by up to a quarter, or by 0.04 × 10²¹ V/m² where it is small."]}, "run_times": {"this_property": ["r²SCAN single point with electric field gradients (10 atoms, 2,250 k-points): 41 s on 16 vCPUs (Intel Xeon).", "r²SCAN single point with electric field gradients (10 atoms, 968 k-points): 88 s on 4 vCPUs (Intel Xeon).", "r²SCAN single point (10 atoms, 486 k-points): 78 s on 4 vCPUs (Intel Xeon).", "Together these used 22 vCPU-minutes."]}}